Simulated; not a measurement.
{"formula": "K2PbNi(NO2)6", "space_group": "Fm-3", "property": "magnetic ordering temperature, exchange couplings and magnons", "method": {"name": "r²SCAN+U (U = 2.4 eV on Ni) fit to collinear orders' energies, with a classical Monte Carlo", "program": "The DFT code and UppASD 6.0.2", "known_error": "On oxides and fluorides with a U it was mostly too low, and came within a quarter of the measured ordering temperature for 7 of 9 in our first test but only 1 of 11 in a second, where it gave 0.1 to 2 times the measured one, and it was far too high for a ferromagnetic iodide."}, "notes": ["These values belong to the calculated collinear order, which may well not be the real one, and another order would have others.", "The couplings are from the energies of collinear orders, with the relaxed crystal held. 4 runs were made, in cells of up to 44 atoms. The k-meshes have 25 to 27 points.", "The values leave out spin–orbit coupling.", "The remaining notes are on the crystal's structure and ground state.", "In our tests on oxides of divalent Mn or Ni, the gap in r²SCAN with a U was mostly too narrow, by up to 1.8 eV.", "r²SCAN+U can choose the wrong magnetic order, or give one to a crystal that really has none."], "caution": "Some of these results are doubtful; see the notes after them.", "structure": {"cell": {"a": 10.564}, "sites": [["K", "8c", 0.25, 0.25, 0.25], ["Pb", "4a", 0, 0, 0], ["Ni", "4b", 0.5, 0.5, 0.5], ["N", "24e", 0.303, 0, 0], ["O", "48h", 0, 0.1009, 0.2422]], "relaxed_in": "r²SCAN+U (U = 2.4 eV on Ni)", "starting_structure": "a measured one from the Crystallography Open Database"}, "values": {"curie_temperature_K": null}, "ground_state": {"method": "r²SCAN+U", "program": "dft", "energy_above_hull_meV_per_atom": 112, "magnetic_order": "ferromagnetic", "kind_of_order_is_decided_in_this_method": false}, "notes_on_the_results": {"notes": ["The fit is too poor for any of the figures below to be given as a value. Such a misfit comes from couplings of more than two spins, from orbitals that are filled differently in different orders, or from longer couplings than could be fitted.", "They are fitted to E = −Σ J e·e over pairs of unit vectors, so a positive J favours parallel spins. There is 1 coupling, out to 7.5 Å, which takes in those of longer bonds. The fit misses the energies by 0.69 meV per spin, where those energies span 0.75 meV per spin. The spins are Ni 2.0 μB, by the orders' net moments.", "No coupling reaches 0.01 meV, so its spins are as good as free, and there are no values.", "The remaining notes are on the crystal's structure and ground state.", "The magnetic order is undecided, since the lowest states are too close to rank with confidence. The spins lie 7.5 Å or more apart and hardly couple, so they would be paramagnetic at all but the lowest temperatures.", "The gap depends on the order: in r²SCAN+U and on the same k-points, another state, with opposed spins and no net moment, has a gap that is 0.23 eV wider."]}, "run_times": {"this_property": ["r²SCAN+U single point, 4 runs (44 atoms, spin-polarised): from 10 s (25 k-points) to 13 s (3×3×3 k-mesh) on 16 vCPUs (AMD EPYC), summing to 46 s."]}}